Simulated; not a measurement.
{"formula": "GaVMo3S8", "space_group": "R3m", "property": "orbital make-up of the electronic states", "method": {"name": "r²SCAN, with Löwdin's projections of the states", "program": "our DFT code", "known_error": "In our tests on 61 crystals, our DFT code and VASP agreed within 0.05 eV on a centre and 1 point on a share nine times in ten, but another choice of orbitals often changes a share by 10 to 60% of itself, and typically moves a centre by 0.1 eV, or by 0.3 for an early metal's d and 0.7 for a metal's p."}, "notes": ["Our DFT code projects the states on free atoms' orbitals, made orthogonal by Löwdin's method, and our own script averages over energy, so counts and shares are approximate.", "A shell's centre is the mean energy of the middle 80% of its filled states, over all its element's atoms, and its marks are the means around their 10% and 90% points. Its count includes its share of the bonds, so a formally empty shell has one too.", "Energies are from the valence-band top, and states are counted down to −17 eV. A shell may have gaps between its marks, so its centre is a mean and needn't be a level. Weight in a distant band can pull a mark far out, and the centre too.", "The shares of the highest filled and the lowest empty state are means over any states that are degenerate with them. Those within 0.3 eV can differ, since a flatter band nearby can outweigh that state.", "The rest of the states lies in shells that aren't named, such as most elements' outer s, or in no orbital, as between the atoms. Most metals' empty p shells aren't projected on, so their neighbours' counts and shares take in part of that weight.", "The remaining notes are on the crystal's structure and ground state.", "r²SCAN can choose the wrong magnetic order, or give one to a crystal that really has none."], "caution": "The crystal's structure or ground state is in some doubt; see the notes after the results.", "values": {"filled_shells": {"Ga 4s": {"electrons_per_atom": 1.0, "centre_eV": -8.79, "lower_mark_eV": -14.5, "upper_mark_eV": -4.5}, "Ga 4p": {"electrons_per_atom": 1.7, "centre_eV": null, "lower_mark_eV": null, "upper_mark_eV": -2.4}, "V 3d": {"electrons_per_atom": 3.8, "centre_eV": -2.27, "lower_mark_eV": -6.1, "upper_mark_eV": -0.4}, "Mo 4d": {"electrons_per_atom": 5.1, "centre_eV": -3.32, "lower_mark_eV": null, "upper_mark_eV": -0.8}, "S 3p": {"electrons_per_atom": 4.4, "centre_eV": -3.95, "lower_mark_eV": -6.1, "upper_mark_eV": -2.0}}, "shares_within_0.3_eV_of_the_valence_band_top_percent": {"Mo 4d": 46, "V 3d": 26, "S 3p": 22, "Ga 4p": 1, "the rest": 5}, "shares_within_0.3_eV_of_the_conduction_band_bottom_percent": {"Mo 4d": 63, "V 3d": 20, "S 3p": 11, "Ga 4p": 1, "the rest": 4}, "shares_of_the_highest_filled_state_percent": {"Mo 4d": 41, "V 3d": 30, "S 3p": 24, "Ga 4p": 1, "the rest": 5}, "shares_of_the_lowest_empty_state_percent": {"Mo 4d": 69, "V 3d": 18, "S 3p": 10, "the rest": 3}, "other_spins_edge_below_the_valence_band_top_eV": 0.4, "other_spins_edge_above_the_conduction_band_bottom_eV": 0.62, "top_and_bottom_have_opposite_spins": false}, "structure": {"cell": {"a": 6.852, "c": 17.199}, "sites": [["Ga", "3a", 0, 0, 0], ["V", "3a", 0, 0, 0.3902], ["Mo", "9b", 0.1999, 0.8001, 0.2001], ["S", "3a", 0, 0, 0.1337], ["S", "3a", 0, 0, 0.6328], ["S", "9b", 0.1731, 0.8269, 0.4506], ["S", "9b", 0.1797, 0.8203, 0.9525]], "relaxed_in": "r²SCAN", "starting_structure": "a calculated one from the Alexandria database"}, "ground_state": {"method": "r²SCAN", "program": "our DFT code", "energy_above_hull_meV_per_atom": 24, "magnetic_order": "ferromagnetic"}, "notes_on_the_results": {"notes": ["Part of Ga 4p lies far down, among the s bands, which pull its lower mark down to −14.0 eV, and can pull its centre too, which comes out at −7.54 eV, so neither is given as a value.", "Part of Mo 4d lies far down, among the s bands, which pull its lower mark down to −8.1 eV, so that isn't given as a value.", "The remaining notes are on the crystal's structure and ground state.", "Without a U, the gap in r²SCAN of a compound with moments on an open d shell can be several times too narrow."]}, "run_times": {"this_property": ["Our DFT code, r²SCAN single point with density of states (13 atoms, 5×5×5 k-mesh, 10×10×10 k-mesh for the density of states, spin-polarised): 63 s on 16 vCPUs (AMD EPYC)."]}}